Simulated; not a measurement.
{"formula": "CuInSe2", "space_group": "I-42d", "property": "relaxed structure and ground state", "method": {"name": "r²SCAN", "program": "VASP 6.6.1", "in_general": "The crystal is relaxed with density functional theory in VASP, a plane-wave PAW code, using r²SCAN, a meta-GGA functional, with spin. DFT starts from a learned potential's guess (PET-MAD or PET-OMat) where that lies near the starting structure, and from the starting structure too where the guess goes far. A few collinear magnetic orders are tried wherever a moment survives, and the relaxation keeps the starting symmetry unless such an order lowers it. All this is at 0 K, for perfectly ordered crystals, without zero-point energy, spin–orbit coupling, a Hubbard U or long-range dispersion forces. VASP gives the energies, forces and stresses, and our own optimiser moves the atoms and the cell, with the stress corrected for the finite cutoff."}, "values": {"volume_Å3_per_atom": 24.53, "density_g_per_cm3": 5.69, "formation_energy_eV_per_atom": -0.561, "cohesive_energy_eV_per_atom": 3.4, "band_gap_eV": 0.0, "magnetic_order": "none"}, "structure": {"cell": {"a": 5.8, "c": 11.665}, "sites": [["Cu", "4a", 0, 0, 0], ["In", "4b", 0, 0, 0.5], ["Se", "8d", 0.22, 0.25, 0.125]], "relaxed_in": "r²SCAN", "starting_structure": "a measured one from the Crystallography Open Database", "before_relaxation": {"space_group": "I-42d", "cell": {"a": 5.784, "c": 11.621}, "sites": [["Cu", "4a", 0, 0, 0], ["In", "4b", 0, 0, 0.5], ["Se", "8d", 0.2274, 0.25, 0.125]]}}, "measured": ["Measured at 293 K: a = 5.784 Å and c = 11.621 Å (Souilah et al., Journal of Solid State Chemistry, 2010; COD 1563481). The relaxed volume is 0.9% larger. In the measured cell, the relaxed fractional coordinates put every atom within 0.05 Å of its measured place."], "notes_on_the_results": {"notes": ["Relaxed CuInSe₂: space group I-42d, 8 atoms in the primitive cell, 24.53 Å³ per atom, 5.69 g/cm³", "Neighbours: Cu has 4 Se at 2.42 Å [CuSe₄ tetrahedron]. In has 4 Se at 2.62 Å [InSe₄ tetrahedron]. Se has 2 Cu at 2.42 Å and 2 In at 2.62 Å.", "Formation energy: −0.561 eV per atom, from fcc Cu (space group Fm-3m), tetragonal In (space group I4/mmm) and trigonal Se (space group P3_121).", "Magnetism: no moments. No lower state came from starting with parallel spins.", "Band gap (r²SCAN): none, or under 0.05 eV, as the valence and conduction bands touch or nearly do. They are at most 0.03 eV apart, and the search goes no further. The density of states at the Fermi level, averaged over about 0.1 eV, is under 0.02 per eV per atom."]}, "run_times": {"this_calculation": ["VASP, r²SCAN single point, 4 runs (8 atoms): from 91 s (147 k-points, light settings) to 3.5 min (147 k-points, spin-polarised, light settings) on 4 vCPUs (AMD EPYC), summing to 10 min.", "The learned potential PET-OMat, finite-difference Hessian to precondition DFT's relaxation (8 atoms): 10 s on 4 vCPUs (AMD EPYC).", "VASP, r²SCAN relaxation (8 atoms, 5×5×5 k-mesh, 6 steps): 5.3 min on 16 vCPUs (Intel Xeon).", "VASP, r²SCAN single point with band energies (8 atoms, 245 k-points, bands at 256 k-points): 5.9 min on 16 vCPUs (AMD EPYC).", "Together these used 3.7 vCPU-hours."]}}